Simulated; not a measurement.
{"formula": "TiNb3O6", "space_group": "R-3", "property": "large polarons", "method": {"name": "r²SCAN+U (U = 1.4 eV on Ti), by Fröhlich's model and Feynman's solution of it, from the band masses, the Born charges and the vibrations at Γ", "program": "dft", "known_error": "In our tests on six simple semiconductors and halides, the electrons' coupling lay within 20% of the value that follows from measurements in five (listed by Devreese, arXiv:cond-mat/0004497) and was half of it in CuCl (whose measured phonon we took from memory), and holes, edges of d or f bands and compounds of Pb, Bi or Po weren't tested."}, "notes": ["Masses are in electron masses, at the polar phonons' energy from each band edge, and α is the Fröhlich coupling. The model leaves out short-range forces, which can trap a carrier whatever its α.", "Here k is in the reciprocal vectors of the cell that is given.", "The remaining notes are on the crystal's structure and ground state.", "In our tests on oxides, the gap in r²SCAN with a U missed measured ones by 0.5 eV on average, and was about as often too wide as too narrow."], "caution": "Some of these results are doubtful; see the notes after them.", "values": {"electron_frohlich_coupling": 1.71, "electron_polaron_binding_meV": 119, "electron_polaron_mass_m_e": 5.7, "hole_frohlich_coupling": null, "hole_polaron_binding_meV": null, "hole_polaron_mass_m_e": null, "mean_longitudinal_polar_phonon_meV": 68}, "structure": {"cell": {"a": 7.933, "c": 14.421}, "sites": [["Ti", "6c", 0, 0, 0.2266], ["Nb", "18f", 0.0215, 0.2169, 0.4223], ["O", "18f", 0.0271, 0.2063, 0.6732], ["O", "18f", 0.0768, 0.2377, 0.1666]], "relaxed_in": "r²SCAN+U (U = 1.4 eV on Ti)", "starting_structure": "a calculated one from the Materials Project"}, "ground_state": {"method": "r²SCAN+U", "program": "dft", "energy_above_hull_meV_per_atom": 0, "magnetic_order": "none"}, "notes_on_the_results": {"notes": ["ε∞ is 8.95 and ε₀ is 21.0, and 1/ε∞ − 1/ε₀, as a mean over directions, is 0.0636. The longitudinal polar modes that screen most lie between 36 and 93 meV.", "Electrons, at the zone-boundary point k = (0, 0.5, 1): the conductivity mass is 3.7, and α uses ⟨√m⟩² = 3.5. Summed over the polar modes, α is 1.71, and with a mean phonon of 68 meV the length √(ħ/2mω) is 4.0 Å. The polaron is bound by 119 meV, and its mass is 5.7. With the band's anisotropy, the coupling adds to the polaron's mass, to first order, as α = 2.30 would in a round band. By direction and band, the masses run from about 1.2 to 12 or more, so one mass stands for them only roughly. So heavy a carrier, with so short a length, may really be a small polaron, which this model doesn't describe.", "Holes, at Γ: the conductivity mass is 3.2, and α uses ⟨√m⟩² = 4.0. Summed over the polar modes, α is 1.82, and with a mean phonon of 68 meV the length √(ħ/2mω) is 3.8 Å. The polaron is bound by 127 meV, and its mass is 4.7. With the band's anisotropy, the coupling adds to the polaron's mass, to first order, as α = 2.08 would in a round band. By direction and band, the masses run from about 2.7 to 16 or more, so one mass stands for them only roughly. So heavy a carrier, with so short a length, may really be a small polaron, which this model doesn't describe. The band is no ellipsoid, and by a rough estimate its warping could change the polaron's mass by over a fifth. None of these numbers for the holes counts as a value, since their band is so far from a parabola that the conductivity mass may be far too light.", "Each band within 0.12 eV of an edge is calculated out to 0.4 Å⁻¹ from it, and interpolated smoothly between the calculated directions. The conductivity mass is from the carriers' mean squared speed in those bands, by Boltzmann's weights. Their kT is set to two fifths of the phonons' energy, so that a parabolic band's current would be carried at that energy.", "For the coupling and the range of masses, a band is taken as a parabola in each direction, which understates α and the polaron's mass where it flattens further out. Where it doesn't reach the phonons' energy, the parabola is fitted where it comes nearest to that, and is rough. In the coupling, a split-off band counts by its Boltzmann factor at 300 K, or is left out if it's over 0.04 eV away and flat in some direction. A polaron's mass is the conductivity mass times the factor that Feynman's whole solution gives for the ellipsoid that best fits its band.", "With so narrow a calculated gap, ε∞ and a light band's mass can be far off, and the polarons' values with them."]}, "run_times": {"this_property": ["r²SCAN+U DFPT Γ-point phonons, permittivity and Born charges with their ground state (20 atoms, 80 k-points, 6×6×6 k-mesh for the field's response in a reduced basis): 9.7 min on 16 vCPUs (AMD EPYC).", "r²SCAN+U single point with band energies, 5 runs (20 atoms, 162 k-points): from 6 s (bands at 19 k-points) to 31 s (bands at 189 k-points) on 16 vCPUs, summing to 65 s.", "r²SCAN+U single point with band energies, 4 runs (20 atoms, 162 k-points): from 45 s to 2.4 min (both of those: bands at 19 k-points) on 4 vCPUs (Intel Xeon), summing to 7.0 min.", "Together these used 3.3 vCPU-hours."]}}